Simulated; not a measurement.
{"formula": "CsLiCl2", "space_group": "C2/c", "property": "Bader charges", "method": {"name": "r²SCAN+rVV10, with Bader's analysis of the density", "program": "our DFT code", "known_error": "In our tests on over 100 crystals, our DFT code's and VASP's mean charges of an element differed by 0.01 e in the median, and by about 0.3 e at most, in perchlorates, where our DFT code's match a calculation with all the electrons."}, "notes": ["A Bader charge is not an oxidation state: in a salt it's usually smaller, and in an alloy it also counts how the atoms share the space.", "Our own script averages the atoms' charges, and gives any maximum of the density on a bond between two like atoms of a non-metal or metalloid to those atoms.", "The remaining notes are on the crystal's structure and ground state.", "The gap of a halide in r²SCAN+rVV10 is typically 25 to 35% too narrow, by our tests."], "values": {"mean_charges_e": {"Cs": 0.87, "Li": 0.89, "Cl": -0.88}, "mean_basin_volumes_Å3": {"Cs": 38.5, "Li": 3.4, "Cl": 36.6}}, "structure": {"cell": {"a": 7.164, "b": 13.422, "c": 9.691, "beta": 97.26}, "sites": [["Cs", "8f", 0.2216, 0.0983, 0.4364], ["Li", "8f", 0.2409, 0.1974, 0.8665], ["Cl", "4e", 0, 0.3168, 0.25], ["Cl", "4e", 0, 0.8969, 0.25], ["Cl", "8f", 0.2004, 0.3677, 0.9081]], "relaxed_in": "r²SCAN+rVV10", "starting_structure": "a calculated one from the Materials Project"}, "ground_state": {"method": "r²SCAN+rVV10", "program": "our DFT code", "energy_above_hull_meV_per_atom": 2, "magnetic_order": "none"}, "run_times": {"this_property": ["Our DFT code, r²SCAN+rVV10 single point with Bader charges (16 atoms, 96 k-points): 12 s on 16 vCPUs (AMD EPYC)."]}}